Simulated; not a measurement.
{"formula": "ZnCrPa2O8", "space_group": "C2/m", "property": "magnetic ordering temperature, exchange couplings and magnons", "method": {"name": "r²SCAN fit to collinear orders' energies, with a classical Monte Carlo", "program": "The DFT code and UppASD 6.0.2", "known_error": "On insulators in our tests, it came within a quarter of the measured ordering temperature for 8 of 17, and was mostly too high."}, "notes": ["These values belong to the calculated collinear order, which may well not be the real one, and another order would have others.", "The couplings are from the energies of collinear orders, with the relaxed crystal held. 10 runs were made, in cells of up to 24 atoms. The k-meshes have 60 to 72 points.", "The model leaves out anisotropy, which can hold a collinear order against a small gain.", "The Curie–Weiss temperature is much rougher than an ordering temperature, and can have the wrong sign where couplings compete.", "A coupling's neighbours are the number of such pairs that an atom of its first site has, on average.", "With the same couplings, quantum spins S would have mean-field and Curie–Weiss temperatures (S + 1)/S times as large as these classical ones.", "For Cr, Mn, Fe and Ni, r²SCAN's couplings are about 1.2 to 2.2 times too strong (judging by Alaei et al., arXiv:2504.15764). Classical spins order too low, which partly hides that in the temperature.", "The values leave out spin–orbit coupling.", "The remaining notes are on the crystal's structure and ground state.", "Few compounds of Pa have been made, so a missing competing phase is likelier than usual.", "r²SCAN can choose the wrong magnetic order, or give one to a crystal that really has none."], "caution": "Some of these results are doubtful; see the notes after them.", "structure": {"cell": {"a": 6.3, "b": 6.611, "c": 7.166, "beta": 91.76}, "sites": [["Zn", "2a", 0, 0, 0], ["Cr", "2c", 0, 0, 0.5], ["Pa", "4i", 0.4643, 0, 0.7486], ["O", "4i", 0.2889, 0, 0.4768], ["O", "4i", 0.2969, 0, 0.0203], ["O", "8j", 0.0314, 0.1908, 0.7123]], "relaxed_in": "r²SCAN", "starting_structure": "a calculated one from the Alexandria database"}, "values": {"neel_temperature_K": null, "mean_field_temperature_K": null, "curie_weiss_temperature_K": -5.1, "model_keeps_the_order": false, "magnon_bandwidth_meV": null, "mean_spins_with_what_they_induce_μB": {"Cr": 2.0}, "chief_couplings": [{"pair": "Cr–Cr", "distance_Å": 4.57, "neighbours": 4, "spins": "opposed", "J_meV": -0.3}, {"pair": "Cr–Cr", "distance_Å": 6.3, "neighbours": 2, "spins": "parallel", "J_meV": -0.25}, {"pair": "Cr–Cr", "distance_Å": 7.17, "neighbours": 2, "spins": "opposed", "J_meV": 0.04}, {"pair": "Cr–Cr", "distance_Å": 8.41, "neighbours": 4, "spins": "parallel", "J_meV": 0.08}]}, "ground_state": {"method": "r²SCAN", "program": "dft", "energy_above_hull_meV_per_atom": 151, "magnetic_order": "antiferromagnetic"}, "notes_on_the_results": {"notes": ["They are fitted to E = −Σ J e·e over pairs of unit vectors, so a positive J favours parallel spins. There are 4 couplings, out to 8.4 Å, which take in those of longer bonds. The fit has no separate term for one bond within that reach, at 6.61 Å, so its coupling is either missing or taken in by others. The fit misses the energies by 0.02 meV per spin, where those energies span 1.5 meV per spin.", "All of one atom's couplings add up to: Cr +0.93 meV. In such a sum each counts as positive where it favours this order. In the model, parallel spins lie 1.1 meV per spin above this order, with the structure held.", "Cooled in UppASD, the model ends in a spiral or canted state, 0.10 meV per spin below this order. That gain is 17.3% of the cooled state's energy. In that state the Cr–Cr pairs at 4.57 Å that are opposed in this order have a mean cosine of −0.56, and the Cr–Cr pairs at 6.30 Å that are parallel in this order have a mean cosine of −0.38.", "In a classical Monte Carlo (UppASD) the cooled state orders at 2.5 K, against 4.3 K in mean field. Since that state isn't the collinear order that was calculated, neither of its temperatures is given as a value.", "The remaining notes are on the crystal's structure and ground state.", "Without a U, the gap in r²SCAN of a compound with moments on an open d shell can be several times too narrow."]}, "run_times": {"this_property": ["r²SCAN single point, 10 runs (24 atoms, spin-polarised): from 5 s (64 k-points) to 49 s (72 k-points) on 16 vCPUs, summing to 4.1 min.", "UppASD, classical Heisenberg Monte Carlo temperature scan with the model's ground state (2 spins and 12 couplings per cell, supercells of some thousands of spins): 50 s on 16 vCPUs (Intel Xeon).", "Together these used 79 vCPU-minutes."]}}